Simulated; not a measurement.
{"formula": "SrCaAgZn", "space_group": "Amm2", "property": "relaxed structure and formation energy", "method": {"name": "r²SCAN", "program": "dft", "known_error": "On alloys and other crystals with few anions or none in our tests, it missed measured formation enthalpies by 0.05 eV per atom and volumes by 1.5% on average. Its competing phases and elements may have used any of our builds. Put on one zero, their energies agreed within 0.13 meV per atom in nine of ten, but about one magnetic run in fifty ended in another state."}, "notes": ["A learned potential took the relaxation's first steps, and DFT finished it. No distortion of lower symmetry was looked for, except any that an order of spins or orbitals brings, so the crystal may be unstable against one.", "The hull is built from a list of measured and predicted phases of these elements, in the same method. Most of those were relaxed by a learned potential and then loosely by DFT, which in a few left the potential's cell as it was.", "In our tests the cohesive energies of 22 transition metals missed by 0.4 eV per atom on average, and a compound carries its elements' errors in proportion.", "The states at the Fermi level are averaged over about 0.1 eV.", "The formation energy is relative to fcc Sr (ferromagnetic in r²SCAN, unlike the real metal; the moments lower that metal by about 8 meV per Sr atom), fcc Ca, fcc Ag and hcp Zn.", "Our list of phases has no other structure of this formula, so none was compared."], "structure": {"cell": {"a": 4.555, "b": 4.364, "c": 11.721}, "sites": [["Sr", "2a", 0, 0, 0], ["Ca", "2b", 0.5, 0, 0.2854], ["Ag", "2b", 0.5, 0, 0.5893], ["Zn", "2a", 0, 0, 0.7139]], "relaxed_in": "r²SCAN", "before_relaxation": {"source": "a calculated one from the Alexandria database", "space_group": "Amm2", "cell": {"a": 4.689, "b": 4.306, "c": 11.669}, "sites": [["Sr", "2a", 0, 0, 0], ["Ca", "2b", 0.5, 0, 0.2856], ["Ag", "2b", 0.5, 0, 0.5855], ["Zn", "2a", 0, 0, 0.7151]]}}, "values": {"formation_energy_eV_per_atom": -0.25, "energy_above_hull_meV_per_atom": 24, "cohesive_energy_eV_per_atom": 2.3, "band_gap_eV": 0.0, "states_at_fermi_level_per_eV_per_atom": 0.62, "unenhanced_sommerfeld_coefficient_mJ_per_K2_per_mol_of_atoms": 1.47, "density_g_per_cm3": 4.29, "volume_Å3_per_atom": 29.12, "magnetic_order": "none", "dimensions_of_bonding": 3, "is_polar": true, "nearest_neighbours_Å": {"Ag–Zn": 2.71, "Ca–Ag": 3.17, "Sr–Ag": 3.32}, "neighbours": {"Sr": "4 Ag at 3.32 Å, 3 Zn (2 at 3.32 and 1 at 3.35 Å) and 6 Ca (4 at 4.03 and 2 at 4.05 Å)", "Ca": "3 Ag (2 at 3.17 and 1 at 3.56 Å), 4 Zn at 3.26 Å and 6 Sr (4 at 4.03 and 2 at 4.05 Å)", "Ag": "2 Zn at 2.71 Å (115° apart), 3 Ca (2 at 3.17 and 1 at 3.56 Å) and 4 Sr at 3.32 Å", "Zn": "2 Ag at 2.71 Å (115° apart), 4 Ca at 3.26 Å and 3 Sr (2 at 3.32 and 1 at 3.35 Å)"}, "lowest_mixture_of_other_formulas": [{"formula": "CaZn2", "space_group": "Imma", "share_of_atoms": 0.375, "formation_energy_eV_per_atom": -0.318, "structure_is_from": "the Materials Project"}, {"formula": "Sr2Ca3Ag4", "space_group": "P2_1/c", "share_of_atoms": 0.375, "formation_energy_eV_per_atom": -0.283, "structure_is_from": "Alexandria"}, {"formula": "Sr5Ag2", "space_group": "C2/c", "share_of_atoms": 0.146, "formation_energy_eV_per_atom": -0.168, "structure_is_from": "Alexandria"}, {"formula": "Sr3Ag2", "space_group": "R-3", "share_of_atoms": 0.104, "formation_energy_eV_per_atom": -0.236, "structure_is_from": "the Materials Project"}], "energy_above_that_mixture_meV_per_atom": 24}, "notes_on_the_results": {"notes": ["No lower state came from starting with parallel spins. The first, coarse run had moments, which died in the relaxation."]}, "run_times": {"relaxation_and_ground_state": ["The learned potential PET-MAD, first guess at the structure, which DFT may not use (4 atoms): 14 s on 4 vCPUs (Intel Xeon).", "r²SCAN single point, 4 runs (4 atoms): from 9 s (270 k-points, light settings) to 20 s (72 k-points, spin-polarised) on 4 vCPUs (AMD EPYC), summing to 55 s.", "r²SCAN relaxation, 2 runs (4 atoms): 20 s (420 k-points, spin-polarised, 5 steps) and 27 s (1,920 k-points, 6 steps) on 16 vCPUs (AMD EPYC).", "r²SCAN single point with band energies (4 atoms, 420 k-points, bands at 304 k-points): 19 s on 4 vCPUs (AMD EPYC).", "Together these used 18 vCPU-minutes."]}}